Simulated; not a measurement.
{"formula": "UPdSb", "space_group": "P6_3/mmc", "property": "electric field gradients and quadrupole couplings", "method": {"name": "r²SCAN", "program": "our DFT code", "known_error": "In our tests on 74 crystals, none a known magnet or with a U, 83 quadrupole couplings lay typically 10% from the measured ones, but small ones can be far off, and in four salts with nearly degenerate d orbitals Fe's Mössbauer splittings were mostly 1.6 to 3 times too large."}, "notes": ["The gradients are for atoms at rest. Vzz is the tensor's principal value of largest size. A coupling is the size of eQVzz/h, for the isotope's tabulated quadrupole moment Q (Stone, IAEA, INDC(NDS)-0833, 2021).", "Spin–orbit coupling is left out, which can move the gradients at and beside U and Sb. In our tests it moved some heavy elements' by next to nothing, and Bi's in Bi₂Se₃ by over half.", "The gradient at Pd is what is left of large parts that cancel. In our repeats of gradients over 0.3 × 10²¹ V/m² that passed our other checks, our DFT code's and VASP's sizes differed by over a quarter at 3 of 36 sites of Pd and 12 of 55 of Pt.", "The gradients are those of the magnetic state, whose order, uneven filling of the orbitals or slight distortion can give a site a gradient or an asymmetry that the structure's symmetry forbids. Where it makes a site's atoms differ, the largest is given. An NQR line leaves out the hyperfine field of that order, which would split it.", "The remaining notes are on the crystal's structure and ground state.", "A real form can lie above another if it is made at high pressure or temperature. DFT can also misrank two forms, as r²SCAN puts rutile above anatase, and hcp Co above bcc.", "A partly filled 5f shell has several states in r²SCAN, and a calculation can end in one that is up to 0.1 eV per atom above the lowest, with another gap and another ranking of the magnetic orders. In our tests, r²SCAN's volumes for metals with moments on uranium ran from 4% too small to 7% too large.", "DFT can miss strong correlation in the 5f bands of uranium, so the real states at the Fermi level may be quite different.", "r²SCAN can give a metal moments that are too large, or that the real one lacks, and can choose the wrong order."], "caution": "Some of these results are doubtful; see the notes after them.", "values": {"sites": {"U": {"Vzz_1e21_V_per_m2": null}, "Pd": {"Vzz_1e21_V_per_m2": 7.46, "asymmetry": 0.11, "isotope": "105Pd", "quadrupole_coupling_size_MHz": 119, "highest_NQR_line_MHz": 35.6}, "Sb": {"Vzz_1e21_V_per_m2": -9.39, "asymmetry": 0.06, "Vzz_axis": "along c", "isotope": "121Sb", "quadrupole_coupling_size_MHz": 123, "highest_NQR_line_MHz": 36.9}}}, "structure": {"cell": {"a": 4.618, "c": 7.711}, "sites": [["U", "2a", 0, 0, 0], ["Pd", "2c", "1/3", "2/3", 0.25], ["Sb", "2d", "1/3", "2/3", 0.75]], "relaxed_in": "r²SCAN", "starting_structure": "a calculated one from the Materials Project"}, "ground_state": {"method": "r²SCAN", "program": "our DFT code", "energy_above_hull_meV_per_atom": 29, "magnetic_order": "ferromagnetic", "kind_of_order_is_decided_in_this_method": false}, "notes_on_the_results": {"notes": ["In 10²¹ V/m², Vzz comes out as −6.7 (asymmetry 0.03) at U. That isn't given as a value, since the f shell may be partly filled, and this calculation can't be relied on for which of its orbitals are filled.", "By Löwdin's projections, Sb's p orbital along the axis of Vzz holds 1.29 electrons, and the two across it 1.18 each on average. These counts move charge from anions to cations, so they compare only between sites with like neighbours, and to about 0.03 electron. In our tests an imbalance of under 0.2 electron followed the gradient poorly.", "At Pd, a coarser mesh of k-points may change the gradient by up to a quarter, or by 0.04 × 10²¹ V/m² where it is small.", "The remaining notes are on the crystal's structure and ground state.", "The crystal lies 29 meV per atom above another structure of this formula, one from our own calculations in space group P6_3mc.", "The ground state's moments on uranium are the spins alone, without the orbital moments that spin–orbit coupling brings. The real moments on uranium, and their order, may be quite different, and in many such metals they vanish.", "The magnetic order is undecided, since the states that were compared may fill their orbitals differently.", "A distortion to a lower symmetry strains the crystal by up to 0.8% and shifts atoms by up to 0.01 Å, which is averaged out in the structure that is given.", "Spin–orbit coupling takes the ground state's density of states at the Fermi level from 0.40 to 0.54 per eV per atom."]}, "run_times": {"this_property": ["Our DFT code, r²SCAN single point with electric field gradients (12 atoms, 686 k-points, spin-polarised): 8.4 min on 32 vCPUs (AMD EPYC).", "Our DFT code, r²SCAN single point with electric field gradients (12 atoms, 320 k-points, spin-polarised): 8.4 min on 16 vCPUs (AMD EPYC).", "Our DFT code, r²SCAN single point (12 atoms, 432 k-points, spin-polarised): 5.8 min on 32 vCPUs (AMD EPYC).", "Together these used 9.8 vCPU-hours."]}}